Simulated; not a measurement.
{"formula": "Ag5Au", "space_group": "Amm2", "property": "Mössbauer parameters", "of": {"nucleus": "197Au"}, "method": {"name": "r²SCAN", "program": "dft", "known_error": "Those of linear gold(I) were 11 to 38% too small, and those of square-planar gold(III) up to 1.9 mm/s off, most of all where the measured one is near zero."}, "notes": ["Spin–orbit coupling is left out, which can move the gradients at and beside Au. In our tests it moved some heavy elements' by next to nothing, and Bi's in Bi₂Se₃ by over half."], "caution": "The crystal's structure or ground state is in some doubt; see the notes after the results.", "structure": {"cell": {"a": 4.773, "b": 2.896, "c": 15.069}, "sites": [["Ag", "2a", 0, 0, 0], ["Ag", "2a", 0, 0, 0.333], ["Ag", "2a", 0, 0, 0.6657], ["Ag", "2b", 0.5, 0, 0.1099], ["Ag", "2b", 0.5, 0, 0.444], ["Au", "2b", 0.5, 0, 0.7769]], "relaxed_in": "r²SCAN", "starting_structure": "a calculated one from the Alexandria database"}, "values": {"sites": {"Au": {"isomer_shift_mm_per_s": null, "quadrupole_splitting_mm_per_s": -0.57, "Vzz_1e21_V_per_m2": -5.41, "asymmetry": 0.1, "Vzz_axis": "along b (towards a neighbouring Au)"}}}, "ground_state": {"method": "r²SCAN", "program": "dft", "energy_above_hull_meV_per_atom": 14, "magnetic_order": "none"}, "notes_on_the_results": {"notes": ["The parameters are for atoms at rest. Velocities are for the γ ray of 77.3 keV. The splitting has the sign of eQVzz, for the ground level's tabulated quadrupole moment Q of +547 mb (Stone, IAEA, INDC(NDS)-0833, 2021).", "At Au the isomer shift comes out as +1.03 mm/s.", "At Au, a coarser mesh of k-points changes the quadrupole splitting by 0.03 mm/s.", "By Löwdin's projections in the DFT code, Au's d orbitals hold 9.80 electrons, and dxy + dx²−y² − (dxz + dyz)/2 − dz² is +0.01, with z along the axis of Vzz. These counts move charge from anions to cations, so they compare only between sites with like neighbours, and to about 0.03 electron. A positive imbalance makes Vzz more positive, but uneven p orbitals, which aren't counted, often outweigh it.", "The isomer shift is against a source in Pt, from the density at the nucleus by a straight line that is fitted to the measured shifts of 12 sites. It misses those by nearly a fifth of their range, so the shift isn't given as a value.", "The remaining notes are on the crystal's structure and ground state.", "Another structure of this formula, one from Alexandria in space group Cmmm, lies 10 meV per atom below the crystal."]}, "run_times": {"this_property": ["r²SCAN single point with electric field gradients (6 atoms, 3,840 k-points): 48 s on 4 vCPUs (AMD EPYC).", "r²SCAN single point with electric field gradients on a coarser k-mesh as a check (6 atoms, 1,800 k-points): 98 s on 4 vCPUs (Intel Xeon).", "r²SCAN single point (6 atoms, 972 k-points): 47 s on 4 vCPUs (Intel Xeon).", "Together these used 13 vCPU-minutes."]}}